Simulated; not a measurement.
{"formula": "Y7Zr", "space_group": "Fm-3m", "property": "Bader charges", "method": {"name": "r²SCAN, with Bader's analysis of the density", "program": "our DFT code", "known_error": "In our tests on over 100 crystals, our DFT code's and VASP's mean charges of an element differed by 0.01 e in the median, and by about 0.3 e at most, in perchlorates, where our DFT code's match a calculation with all the electrons."}, "notes": ["A Bader charge is not an oxidation state: in a salt it's usually smaller, and in an alloy it also counts how the atoms share the space.", "Our own script averages the atoms' charges, and gives any maximum of the density on a bond between two like atoms of a non-metal or metalloid to those atoms.", "The remaining notes are on the crystal's structure and ground state.", "r²SCAN can give a metal moments that are too large, or that the real one lacks, and can choose the wrong order."], "caution": "Some of these results are doubtful; see the notes after them.", "values": {"mean_charges_e": null}, "structure": {"cell": {"a": 10.098}, "sites": [["Y", "4a", 0, 0, 0], ["Y", "24d", 0, 0.25, 0.25], ["Zr", "4b", 0.5, 0.5, 0.5]], "relaxed_in": "r²SCAN", "starting_structure": "a calculated one from the Alexandria database"}, "ground_state": {"method": "r²SCAN", "program": "our DFT code", "energy_above_hull_meV_per_atom": 121, "magnetic_order": "antiferromagnetic"}, "notes_on_the_results": {"notes": ["A run for this analysis departs from the ground state's: a moment differs by 1.14 μB. So one of the two isn't converged, or they are in different states. For that reason its figures, which follow, don't count as the crystal's values.", "Bader charges, in e, as each element's mean: Zr −2.12.", "The density has maxima away from the nuclei, whose 0.75 electrons per formula unit belong to no atom.", "Some are so faint that a small change of the density could remove them. Y has +0.41 e with them and about +0.30 without, so its charge is not settled.", "The atoms' regions have mean volumes, in Å³, of: Y 28.4 and Zr 51.1. They leave out 3% of the cell, where the density is under 0.001 electrons per bohr³ or belongs to no atom.", "The remaining notes are on the crystal's structure and ground state.", "In its magnetic order, a distortion strains the crystal by up to 0.6%, which is averaged out in the structure that is given."]}, "run_times": {"this_property": ["Our DFT code, r²SCAN single point with Bader charges, 2 runs (16 atoms, 196 k-points, spin-polarised): 2.0 to 3.2 min each on 16 vCPUs (AMD EPYC)."]}}